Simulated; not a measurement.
{"formula": "Tl3VSe4", "space_group": "I-43m", "property": "point defect", "of": {"defect": "F on Se's site"}, "method": {"name": "r²SCAN+rVV10 supercell at one k-point, searched from several starting structures in PBEsol, corrected for its size, and set against HSE06's band edges", "program": "VASP 6.6.1, with our DFT code for the band edges and the permittivity, and pydefect 0.10.1 for the correction"}, "notes": ["Charges from +1 to −1 were calculated, in a supercell of 48 atoms whose images lie 10.9 Å apart. There, at one mean-value k-point, away from Γ, VASP relaxed twelve defect structures with PBEsol, and then, with r²SCAN+rVV10, the best at each charge that the defect held. A relaxation stops, often at its first step in the second functional, once it is predicted to gain under 4 meV more in the first or 8 meV in the second, and that gain is counted. One that runs out of steps may have up to 50 meV left. The size correction (after Kumagai and Oba) uses a static permittivity of 21.", "The remaining notes are on the crystal's structure and ground state.", "The gap in r²SCAN+rVV10 is typically 20 to 30% too narrow, by our tests."], "caution": "Some of these results are doubtful; see the notes after them.", "structure": {"cell": {"a": 7.729}, "sites": [["Tl", "6b", 0, 0.5, 0.5], ["V", "2a", 0, 0, 0], ["Se", "8c", 0.1703, 0.1703, 0.1703]], "relaxed_in": "r²SCAN+rVV10", "starting_structure": "a calculated one from the Materials Project"}, "values": {"host_band_gap_eV": 2.3, "stable_charges": [1, 0, -1], "transition_levels": [{"charges": "+1/0", "above_valence_band_eV": 1.47, "below_conduction_band_eV": 0.83}, {"charges": "0/-1", "above_valence_band_eV": 1.58, "below_conduction_band_eV": 0.72}], "formation_energy_with_fermi_level_at_valence_band_top_eV": {"+1": -0.62, "0": 0.85, "-1": 2.43}, "formation_energy_with_fermi_level_in_mid_gap_eV": 0.53, "growth_for_these_energies": {"favours_the_defect": "most", "chemical_potentials_from_elements_at_0_K_eV": {"F": -3.84, "Se": -0.58}, "in_equilibrium_with": ["solid Tl₂Se (structure by analogy)", "solid V₃Se₄ from the Materials Project", "solid TlV₂F₆ from our own calculations"]}, "unpaired_electrons": {"+1": 0, "0": 1, "-1": 2}, "capture_of_a_carrier": {"charge_before": 0, "captures": "hole", "zero_phonon_line_eV": 1.47, "relaxation_energy_eV": 0.36, "mean_phonon_energy_meV": 25, "huang_rhys_factor": null, "classical_barrier_to_nonradiative_capture_eV": 0.84, "emission_peak_if_radiative_eV": 1.11, "emission_width_at_300_K_eV": 0.33}}, "ground_state": {"method": "r²SCAN+rVV10", "program": "our DFT code", "energy_above_hull_meV_per_atom": 0, "magnetic_order": "none"}, "notes_on_the_results": {"notes": ["Aligned by the mean electrostatic potential, HSE06's valence-band top lies 0.17 eV below r²SCAN+rVV10's, and its conduction-band bottom 0.37 eV above r²SCAN+rVV10's, whose gap is 1.76 eV with the supercell's settings. These values leave out spin–orbit coupling, which narrows the ground state's gap by 0.02 eV. Unless it is said below, a deep level stays put while those edges move, so its depth changes by that edge's shift.", "At a charge of +1, it has 1 V at 1.79 Å, where Se had 1 V at 2.28 Å, and lies 0.5 Å off the site. At a charge of 0, with one unpaired electron and 72% of the atoms' spin on one V, it has 1 V at 1.81 Å, where Se had 1 V at 2.28 Å, and lies 0.4 Å off the site. At a charge of −1, with two unpaired electrons and 73% of the atoms' spin on one V, it has 1 V at 1.85 Å, where Se had 1 V at 2.28 Å, and lies 0.3 Å off the site.", "At a charge of 0 the defect can capture a hole from the valence-band top, which frees 1.47 eV. The atoms then move, by 16.9 amu^½ Å in mass-weighted distance, and give 0.36 eV to phonons, so the emission peaks at 1.11 eV. Of that relaxation, 0.12 eV is the correction for the cell's size, mostly for the ions' polarisation beyond it. The motion and its forces are only those within the cell. By the forces that set off that motion, the phonons' mean energy is 25 meV, and so the Huang–Rhys factor is 14. That makes the band 0.22 eV wide at half its height in the cold, and 0.33 eV at 300 K. The two states' parabolas cross 0.84 eV up, which is the classical barrier to capture without light. Any error in HSE06's gap passes into these energies. Stiff modes rule the phonons' mean energy, and far softer ones the atoms' motion, so that Huang–Rhys factor can't be trusted. In our tests in GaN, this method's emission peaks were 0.15 to 0.9 eV too low.", "F₂ is taken as no richer than at 1000 K and 1 bar, and all else is at 0 K. With the Fermi level less than 0.62 eV above the valence-band top its energy is below zero, so it would form until it had pushed the Fermi level back.", "The charge 0 is stable by only 0.06 eV, which is within this method's error, so it may not be stable at all. Each charge's spin was chosen at a k-point that splits degenerate levels, and in PBEsol unless another came close there, so a higher one may be the true one. Only the nearest neighbours are listed, so longer bonds may be left out."], "on_the_method": {"known_error": "Twenty donors' levels were 0.15 eV from measured ones on average, but the seven deeper than 0.1 eV were 0.4 off and the worst 1.4; formation energies were 0.5 eV off for Schottky and Frenkel pairs, nearly all in halides, and a like calculation of neutral oxygen vacancies was 0.8 eV off."}}, "run_times": {"this_property": ["Our DFT code, r²SCAN single point, 2 runs (8 atoms): 6 s (4×4×4 k-mesh) and 10 s (6×6×6 k-mesh) on 4 vCPUs (AMD EPYC).", "Our DFT code, r²SCAN single point with band energies, 2 runs (8 atoms, 4×4×4 k-mesh): 10 s (bands at 19 k-points) and 11 s (bands at 7 k-points) on 4 vCPUs (AMD EPYC).", "Our DFT code, HSE06 single point (8 atoms, 4×4×4 k-mesh): 25 s on 16 vCPUs (Intel Xeon).", "Our DFT code, r²SCAN single point with band energies (8 atoms, 5×5×5 k-mesh, bands at 4 k-points): 14 s on 4 vCPUs (Intel Xeon).", "Our DFT code, r²SCAN DFPT Γ-point phonons, permittivity and Born charges with their ground state (8 atoms, 4×4×4 k-mesh, further k-points of its own for the field's response): 1.7 min on 4 vCPUs (Intel Xeon).", "pydefect, finite-size charge corrections, 13 runs: 1 to 2 s each on 4 vCPUs (AMD EPYC), summing to 18 s.", "Its runs, timed or not, include those on the perfect crystal, and any on an element, but not those behind its hull of competing phases."]}}